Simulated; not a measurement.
{"formula": "Rb2Se2", "space_group": "P-62m", "property": "point defect", "of": {"defect": "Cl on Se's site", "site_is_one_of": [["Se", "2e", 0, 0, 0.3045], ["Se", "4h", "1/3", "2/3", 0.1969]]}, "method": {"name": "HSE06 supercell at one k-point, with the atoms held where r²SCAN+rVV10 left them after a search in PBEsol, and corrected for its size", "program": "VASP 6.6.1, with our DFT code for the band gap and the permittivities, and pydefect 0.10.1 for the correction", "known_error": "Twenty donors' levels were 0.13 eV from measured ones on average, but the eight deeper than 0.1 eV were 0.3 off and the worst 1.2; it binds localised holes less deeply than our study in r²SCAN, by up to 2 eV in the widest gaps."}, "notes": ["Charges from +1 to −1 were calculated, in a supercell of 48 atoms whose images lie 11.1 Å apart. There, at one mean-value k-point, away from Γ, VASP relaxed eleven defect structures with PBEsol, and then, with r²SCAN+rVV10, the best at each charge that the defect held. A relaxation stops, often at its first step in the second functional, once it is predicted to gain under 4 meV more in the first or 8 meV in the second, and that gain is counted. One that runs out of steps may have up to 50 meV left. The size correction (after Kumagai and Oba) uses a static permittivity of 4.7 to 6.8 by axis.", "Only the nearest neighbours are listed, so longer bonds may be left out.", "The remaining notes are on the crystal's structure and ground state.", "A real form can lie above another if it is made at high pressure or temperature. DFT can also misrank two forms, as r²SCAN puts rutile above anatase, and hcp Co above bcc.", "The gap in r²SCAN+rVV10 is typically 20 to 30% too narrow, by our tests."], "caution": "Some of these results are doubtful; see the notes after them.", "values": {"host_band_gap_eV": 1.87, "stable_charges": null, "transition_levels": [{"charges": "+1/-1", "above_valence_band_eV": null, "below_conduction_band_eV": null}]}, "structure": {"cell": {"a": 9.272, "c": 6.145}, "sites": [["Rb", "3f", 0.3134, 0, 0], ["Rb", "3g", 0.6479, 0, 0.5], ["Se", "2e", 0, 0, 0.3045], ["Se", "4h", "1/3", "2/3", 0.1969]], "relaxed_in": "r²SCAN+rVV10", "starting_structure": "a calculated one from the Materials Project"}, "ground_state": {"method": "r²SCAN+rVV10", "program": "our DFT code", "energy_above_hull_meV_per_atom": 14, "magnetic_order": "none"}, "notes_on_the_results": {"notes": ["VASP then ran HSE06 on three of the defect's structures and on the perfect cell, with the atoms held. Those are the states that were stable in r²SCAN or might become so, and the hybrid hasn't tested any other charge. The valence-band top is the perfect cell's highest level, moved by r²SCAN's step from its k-point to the true top, and the gap of 1.9 eV is HSE06's by our DFT code.", "As the Fermi level rises through the gap, the defect's charge seems to go from +1 to −1. (+1/−1) isn't settled: at a charge of 0, the study in r²SCAN, with self-interaction taken out, traps its hole, and the hybrid binds it less than that study does, and by under 0.6 eV if at all, on a structure from that study. Whatever that state's energy, the charges +1 and −1 cross 0.70 eV above the valence-band top and 1.17 eV below the conduction-band bottom, so the acceptor level is at least that deep. The charge of +1 may not be stable at all, since the state at a charge of 0 may lie lower.", "Counting from the valence-band top, the study from r²SCAN+rVV10's energies, in the same gap, has (+1/0) unsettled at 0.01 eV; (0/−1) at 1.04 eV. That study's energy at a charge of 0 isn't plain r²SCAN's, whose self-interaction tends to spread a carrier. The trapped hole's energy is taken from its orbital, as calculated in the same structure without that carrier.", "At a charge of +1, it has 6 Rb at 3.29 to 3.41 Å and 2 Se at 3.62 to 3.70 Å, where Se had 2 Se at 2.42 to 3.73 Å and 6 Rb at 3.41 to 3.54 Å, and 3 Se atoms have moved 0.9 to 1.1 Å off their sites. At a charge of −1, it has 6 Rb at 3.34 to 3.41 Å and 2 Se at 3.46 to 3.55 Å, where Se had 1 Se at 2.42 Å and 5 Rb at 3.41 to 3.54 Å, and lies 0.4 Å off the site, and one Se atom has moved 0.8 Å away from the defect's site.", "With self-interaction taken out, the study in r²SCAN traps a hole 1.04 eV from the valence-band top, at a charge of 0. Methods can differ by half an eV or more on such a carrier, even on one structure.", "At a charge of +1 at least one starting structure didn't settle, or rearranged the whole cell, and is left out. It didn't settle on every site, so a lower one may have been missed.", "These further numbers aren't settled. A state at a charge of 0 isn't counted, since a carrier is bound less than in r²SCAN with its self-interaction taken out. If it is counted, then by HSE06's own states, at +1, 0 and −1, the metastable (0/−1) lies 0.59 eV above the valence-band top. The energy of so spread a hole depends on the cell. At its one k-point, the perfect crystal's highest filled level lies 0.05 eV below the valence-band top, and the hole gains up to 0.07 eV by exchange with itself.", "The remaining notes are on the crystal's structure and ground state.", "The crystal lies 14 meV per atom above another structure of this formula, one built by analogy with a form of RbTe, in space group Pbam."]}, "run_times": {"this_property": ["Our DFT code, r²SCAN single point, 2 runs (12 atoms): 17 s (36 k-points) and 27 s (96 k-points) on 4 vCPUs (AMD EPYC).", "Our DFT code, r²SCAN single point with band energies (12 atoms, 36 k-points, bands at 44 k-points): 20 s on 16 vCPUs (AMD EPYC).", "Our DFT code, r²SCAN single point with band energies, 2 runs (12 atoms, 36 k-points): 22 s (bands at 6 k-points) and 25 s (bands at 12 k-points) on 4 vCPUs (AMD EPYC).", "Our DFT code, HSE06 single point with band energies (12 atoms, 45 k-points, bands at 1 k-point): 81 s on 16 vCPUs (AMD EPYC).", "Our DFT code, r²SCAN single point with band energies (12 atoms, 80 k-points, bands at 4 k-points): 17 s on 4 vCPUs (AMD EPYC).", "Our DFT code, r²SCAN DFPT Γ-point phonons, permittivity and Born charges with their ground state (12 atoms, 45 k-points, further k-points of its own for the field's response): 79 s on 16 vCPUs (AMD EPYC).", "pydefect, finite-size charge corrections, 29 runs: 2 to 4 s each on 4 vCPUs (AMD EPYC), summing to 79 s.", "Its runs, timed or not, include those on the perfect crystal, and the semilocal search for the defect's structures."]}}